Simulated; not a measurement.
{"formula": "Y4Mg3Ru2", "space_group": "P2/m", "property": "optical response and colour of a metal", "method": {"name": "r²SCAN", "program": "dft", "known_error": "In our tests on 21 metals, its reflectance near 633 nm missed the measured one by 4 percentage points in the median, but by 19 to 28 in copper, TiN and AuAl₂, and in an earlier test by 38 in VN."}, "notes": ["The spectrum is that of independent particles, without local fields or spin–orbit coupling. The free electrons' damping isn't calculated, but taken as 0.1 eV. The transitions between bands are smeared by 0.1 eV, and their lifetimes, which would smooth peaks and dips, are left out.", "A reflectance is a flat surface's at normal incidence, and the colour is that of its mirror reflection in daylight. They and ε are means over polarisations. The film is free-standing and has that mean ε, and the sunlight is AM1.5G. The sphere is far smaller than the wavelength, and a value for a range is a mean over photon energy. The dip is the lowest clear local minimum from 390 to 750 nm, and its place is only rough.", "The lowest plasmon is taken as the first energy at which ε₁ rises through zero with an ε₂ under 2, or under 5 if that zero is sharp. The strongest peak of energy loss can lie far higher. Over 8 eV ε₁ often grazes zero, so the plasmon can be many eV wide, and another zero could have counted. Its energy hasn't been tested against measurement."], "structure": {"cell": {"a": 7.357, "b": 3.991, "c": 8.156, "beta": 109.68}, "sites": [["Y", "2m", 0.091, 0, 0.7331], ["Y", "2m", 0.402, 0, 0.1866], ["Mg", "1b", 0, 0.5, 0], ["Mg", "2n", 0.2875, 0.5, 0.5085], ["Ru", "2n", 0.3487, 0.5, 0.8749]], "relaxed_in": "r²SCAN", "starting_structure": "a calculated one, made by putting other elements into a structure from the Materials Project or the Crystallography Open Database and relaxing it with the learned potential PET-OMat"}, "values": {"unscreened_plasma_energy_of_free_electrons_eV": 2.77, "least_unscreened_plasma_energy_over_polarisations_eV": 2.51, "polarisation_of_plasmon_and_onset": "in the direction in which the crystal conducts best", "lowest_plasmon_eV": 11.1, "interband_onset_eV": null, "reflectance_percent": {"450 nm": 53, "550 nm": 53, "633 nm": 58, "650 nm": 58}, "permittivity_at_633_nm": {"ε1": -3.7, "ε2": 17}, "dip_in_reflectance": {"wavelength_nm": 400, "reflectance_percent": 48}, "interband_ε2": {"0.5 eV": 78, "0.75 eV": 50, "1 eV": 34, "1.25 eV": 25, "1.5 eV": 22, "2 eV": 17, "3 eV": 11, "5 eV": 4.7}, "plasmonic_quality_−ε1/ε2_at_633_nm": 0.21, "colour_CIELAB": {"L*": 78, "a*": 3, "b*": 2, "C*": 4}, "sunlight_absorbed_by_an_opaque_piece_percent": 41, "daylight_through_a_10_nm_film_percent": 29, "width_of_hyperbolic_range_eV": 0.0, "absorption_of_a_small_sphere_in_water_um2_per_um3": {"400 to 700 nm": 20, "700 to 1350 nm": 5.8}, "mean_interband_ε2_from_800_to_2500_nm": 38}, "ground_state": {"method": "r²SCAN", "program": "dft", "energy_above_hull_meV_per_atom": 58, "magnetic_order": "none"}, "notes_on_the_results": {"notes": ["The free electrons' plasma energy is 2.77 eV (3.0 at 27° from a, 2.8 along b and 2.5 at 47° from c). The plasmon is given for light polarised in the direction in which the crystal conducts best. With the transitions between bands, the lowest plasmon lies at 11.10 eV, where that polarisation's ε₁ rises through zero and ε₂, with the free electrons' part, is 0.60.", "For light polarised in the direction in which the crystal conducts best, the ε₂ of the transitions between bands is already over 1 at 0.3 eV, the lowest energy that is looked at, so no onset is given. A clear window, in which it stays under 1 just above the plasmon, is looked for only where the plasmon lies under 5 eV.", "At 633 nm, by axis, ε is −8.9 + 13i nearly perpendicular to the ab plane, −1.9 + 17i at 10° from a and −0.15 + 23i along b. Depending on the polarisation, the reflectance runs from 53 to 64%, a contrast of 11 points.", "The absorption of a small sphere of it in water has no strong, clear peak between 0.5 and 5 eV, but rises to 101 μm² per μm³ by 5 eV. The sphere's plasmon needs ε₁ near −3.5 and a small ε₂.", "From 1.65 eV to 1.95 eV, ε₁ is negative for one polarisation and positive for another, and that is the widest of several such stretches. But to count as hyperbolic it has to be larger in size than ε₂ in both, and no such range is 0.05 eV wide. Within that stretch it comes nearest at 1.80 eV, where ε is −11 + 17i at 34° from c and 2.2 + 21i along b."]}, "run_times": {"this_property": ["r²SCAN single point with independent-particle optics (9 atoms, 270 k-points, 147 bands, k·p interpolation between the k-points): 1.9 min on 4 vCPUs (AMD EPYC)."]}}